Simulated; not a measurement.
{"formula": "Cd2FeI6", "space_group": "C2/m", "property": "relaxed structure and formation energy", "method": {"name": "r²SCAN+U+rVV10 (U = 2.5 eV on Fe)", "program": "our DFT code", "known_error": "On oxides and halides with a U in our tests, it missed measured formation enthalpies by 0.03 eV per atom and volumes by 2% on average. Its competing phases and elements may have used any of our builds. Put on one zero, their energies agreed within 0.13 meV per atom in nine of ten, but about one magnetic run in fifty ended in another state."}, "notes": ["A learned potential took the relaxation's first steps, and DFT finished it. No distortion of lower symmetry was looked for, except any that an order of spins or orbitals brings, so the crystal may be unstable against one.", "The values with spin–orbit coupling rest on a further run, with no atom moved and the spins started along c. All the others leave it out. In our tests on six compounds, our DFT code and VASP differed by 0.01 eV per atom on average in the coupling's effect on the formation energy.", "The hull is built from a list of measured and predicted phases of these elements, in the same method. Most of those were relaxed by a learned potential and then loosely by DFT, which in a few left the potential's cell as it was.", "The energies of the metals with a U, and of O₂, F₂ and Cl₂, each have a shift that is fitted to measured formation enthalpies.", "A label such as I1 counts that element's sites, in the structure's order.", "The formation energy is relative to hcp Cd, Fe's fitted energy and solid I₂.", "Our list of phases has no other structure of this formula, so none was compared.", "Its gap is called direct or indirect in the zone of the magnetic cell, which is twice as large as the crystal's primitive cell and folds its bands.", "In our tests on five chlorides and bromides, the gap in r²SCAN with a U was up to 1.5 eV too narrow.", "With spin–orbit coupling a gap in r²SCAN+U+rVV10 is usually too narrow, so it needn't be nearer the real one than the gap without.", "r²SCAN+U+rVV10 can choose the wrong magnetic order, or give one to a crystal that really has none.", "With a U, an order of the d orbitals can distort a crystal far more than it really does."], "caution": "Some of these results are doubtful; see the notes after them.", "values": {"formation_energy_eV_per_atom": -0.613, "energy_above_hull_meV_per_atom": 4, "band_gap_eV": 2.42, "gap_is_direct": false, "least_direct_gap_eV": 2.44, "density_g_per_cm3": 5.52, "volume_Å3_per_atom": 34.8, "magnetic_order": "antiferromagnetic", "kind_of_order_is_decided_in_this_method": true, "net_moment_μB_per_formula_unit": 0.0, "formation_energy_with_spin_orbit_eV_per_atom": -0.598, "band_gap_with_spin_orbit_eV": 2.1, "dimensions_of_bonding": 2, "is_polar": false, "nearest_neighbours_Å": {"Fe–I": 2.87, "Cd–I": 2.98}, "neighbours": {"Cd": "6 I (2 at 2.98 and 4 at 2.99 Å) [CdI₆ octahedron]", "Fe": "6 I (4 at 2.87 and 2 at 2.89 Å) [FeI₆ octahedron]", "I1": "1 Fe at 2.89 Å and 2 Cd at 2.98 Å", "I2": "1 Fe at 2.87 Å and 2 Cd at 2.99 Å"}, "lowest_mixture_of_other_formulas": [{"formula": "CdI2", "space_group": "P6_3mc", "share_of_atoms": 0.667, "formation_energy_eV_per_atom": -0.71, "structure_is_from": "the Materials Project"}, {"formula": "FeI2", "space_group": "C2/m", "share_of_atoms": 0.333, "formation_energy_eV_per_atom": -0.431, "structure_is_from": "the Materials Project"}], "energy_above_that_mixture_meV_per_atom": 4}, "structure": {"cell": {"a": 7.279, "b": 12.533, "c": 6.866, "beta": 90.03}, "sites": [["Cd", "4g", 0, 0.3337, 0], ["Fe", "2a", 0, 0, 0], ["I", "4i", 0.3221, 0, 0.7546], ["I", "8j", 0.1609, 0.1604, 0.2454]], "relaxed_in": "r²SCAN+U+rVV10 (U = 2.5 eV on Fe)", "before_relaxation": {"source": "a calculated one, made by putting other elements into a structure from the Materials Project or the Crystallography Open Database and relaxing it with the learned potential PET-OMat", "space_group": "P-31m", "cell": {"a": 7.388, "c": 7.782}, "sites": [["Cd", "2c", "1/3", "2/3", 0], ["Fe", "1a", 0, 0, 0], ["I", "6k", 0.3151, 0, 0.2134]]}}, "notes_on_the_results": {"notes": ["The crystal's structure is within 0.1 Å of space group P-31m.", "The crystal's relaxation began in space group P-31m with 9 atoms in the primitive cell, and didn't keep that symmetry.", "Through its 6 I, Cd shares edges with 3 Cd and 3 Fe. Through its 6 I, Fe shares edges with 6 Cd.", "The strongest bonds, judged by their lengths, form layers, and the shortest contact between those is I–I at 4.20 Å.", "Occupations of the d shells' natural orbitals, out of 1 for each spin, with U = 2.5 eV on Fe: Fe, majority 1.00 × 5 and minority 0.99, 0.16, 0.12, 0.02 × 2.", "The electrons with a U may settle in several states, and this is the lowest that a search found in this cell. The orbitals with a U have less symmetry than the starting structure, and the atoms were free to follow.", "Its band edges weren't searched for again with spin–orbit coupling, so its gap with that may be too wide."]}, "run_times": {"relaxation_and_ground_state": ["Our DFT code, r²SCAN+U+rVV10 single point (9 atoms, 48 k-points, spin-polarised): 97 s on 4 vCPUs (Intel Xeon Platinum 8375C).", "Our DFT code, r²SCAN+U+rVV10 search for the lowest filling of the orbitals, 3 runs (spin-polarised, light settings): from 57 s (9 atoms, 8 k-points) to 5.2 min (9 atoms, 2×2×2 k-mesh) on 4 vCPUs (Intel Xeon), summing to 7.2 min.", "Our DFT code, r²SCAN+U+rVV10 single point, 10 runs (spin-polarised): from 16 s (18 atoms, 8 k-points, light settings) to 87 s (9 atoms, 32 k-points) on 4 vCPUs, summing to 5.9 min.", "Our DFT code, r²SCAN+U+rVV10 relaxation, 4 runs (9 atoms, spin-polarised): from 42 s (32 k-points, 4 steps) to 67 s (120 k-points, 2 steps) on 4 vCPUs, summing to 3.8 min.", "Our DFT code, r²SCAN+U+rVV10 relaxation (18 atoms, 60 k-points, spin-polarised, 2 steps): 4 s on one H100 GPU.", "Our DFT code, r²SCAN+U+rVV10 single point, 7 runs (9 atoms, light settings): from 14 s (32 k-points) to 72 s (96 k-points, spin-polarised) on 4 vCPUs (Intel Xeon), summing to 4.3 min.", "Our DFT code, r²SCAN+U+rVV10 single point, 8 runs (18 atoms, spin-polarised, light settings): from 6 s (20 k-points) to 45 s (48 k-points) on 16 vCPUs, summing to 2.6 min.", "Our DFT code, r²SCAN+U+rVV10 single point with band energies, 2 runs (18 atoms, 60 k-points, spin-polarised): 4 s (bands at 25 k-points) and 4 s (bands at 43 k-points) on one H100 GPU.", "Our DFT code, r²SCAN+U+rVV10 single point with band energies, 2 runs (18 atoms, 60 k-points, bands at 15 k-points, spin-polarised): 58 s to 5.0 min each on 4 vCPUs (AMD EPYC).", "Our DFT code, r²SCAN+U+rVV10 single point with band energies (18 atoms, 12 k-points, bands at 9 k-points, spin-polarised): 14 s on 16 vCPUs (Intel Xeon).", "Our DFT code, r²SCAN+U+rVV10+SOC single point with band energies (18 atoms, 12 k-points, bands at 9 k-points): 3.2 min on 16 vCPUs (AMD EPYC).", "Together these used 3.5 vCPU-hours and 12 s of an H100."]}}